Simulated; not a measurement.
{"formula": "Cs2LiMoF6", "space_group": "Fm-3m", "property": "altermagnetism and spin splitting", "method": {"name": "r²SCAN+U (U = 2.7 eV on Mo)", "program": "dft", "known_error": "Its classing of a given order agreed with a second analysis for all 137 antiferromagnets in our tests, so it is as sure as the calculated order and structure."}, "notes": ["These values belong to the calculated collinear order, which may well not be the real one, and another order would have others.", "The remaining notes are on the crystal's structure and ground state.", "The gap in r²SCAN+U may be too narrow, but a U on Mo or W can also open a gap in a crystal that is really a metal.", "r²SCAN+U can choose the wrong magnetic order, or give one to a crystal that really has none."], "caution": "The crystal's structure or ground state is in some doubt; see the notes after the results.", "structure": {"cell": {"a": 8.653}, "sites": [["Cs", "8c", 0.25, 0.25, 0.25], ["Li", "4a", 0, 0, 0], ["Mo", "4b", 0.5, 0.5, 0.5], ["F", "24e", 0.2588, 0, 0]], "relaxed_in": "r²SCAN+U (U = 2.7 eV on Mo)", "starting_structure": "a calculated one from the Alexandria database"}, "values": {"is_altermagnet": false, "largest_spin_moment_within_a_sphere_μB": 1.77}, "ground_state": {"method": "r²SCAN+U", "program": "dft", "energy_above_hull_meV_per_atom": 3, "magnetic_order": "antiferromagnetic", "kind_of_order_is_decided_in_this_method": false}, "notes_on_the_results": {"notes": ["In the calculated order, spins are opposed in 2/3 of the Mo–Mo pairs at 6.12 Å and in none at 8.65 Å. The real crystal's pattern can be another.", "It isn't an altermagnet, since a translation takes one spin's atoms to the other's, which makes the two spins' bands the same at every k-point. None of the orders that were searched is one.", "The remaining notes are on the crystal's structure and ground state.", "The magnetic order is undecided, since the lowest states are too close to rank with confidence."]}}